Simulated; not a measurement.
{"formula": "SrAg3In4", "space_group": "P4/mmm", "property": "electric field gradients and quadrupole couplings", "method": {"name": "r²SCAN", "program": "dft", "known_error": "In our tests on 74 crystals, 83 quadrupole couplings of various elements lay typically 10% from the measured ones, and within 25% four times in five, though small ones can be far off."}, "notes": ["The gradients are for atoms at rest. Vzz is the tensor's principal value of largest size. A coupling is the size of eQVzz/h, for the isotope's tabulated quadrupole moment Q (Stone, IAEA, INDC(NDS)-0833, 2021). A site's number counts its element's sites in the structure's order.", "Spin–orbit coupling is left out, which can move the gradients at and beside In. In our tests it moved some heavy elements' by next to nothing, and Bi's in Bi₂Se₃ by over half."], "caution": "Some of these results are doubtful; see the notes after them.", "structure": {"cell": {"a": 4.612, "c": 9.347}, "sites": [["Sr", "1a", 0, 0, 0], ["Ag", "1b", 0, 0, 0.5], ["Ag", "2h", 0.5, 0.5, 0.1445], ["In", "4i", 0, 0.5, 0.3221]], "relaxed_in": "r²SCAN", "starting_structure": "a calculated one from the Alexandria database"}, "values": {"sites": {"Sr": {"Vzz_1e21_V_per_m2": 3.88, "asymmetry": 0.0, "isotope": "87Sr", "quadrupole_coupling_size_MHz": 28.6, "highest_NQR_line_MHz": 4.77}, "Ag1": {"Vzz_1e21_V_per_m2": 2.62, "asymmetry": 0.0}, "Ag2": {"Vzz_1e21_V_per_m2": -5.95, "asymmetry": 0.0}, "In": {"Vzz_1e21_V_per_m2": 3.06, "asymmetry": 0.89, "Vzz_axis": "at right angles to c", "isotope": "115In", "quadrupole_coupling_size_MHz": 57.2, "highest_NQR_line_MHz": 8.89}}}, "ground_state": {"method": "r²SCAN", "program": "dft", "energy_above_hull_meV_per_atom": 52, "magnetic_order": "none"}, "notes_on_the_results": {"notes": ["By Löwdin's projections, In's p orbital along the axis of Vzz holds 0.66 electrons, and the two across it 0.75 each on average. These counts move charge from anions to cations, so they compare only between sites with like neighbours, and to about 0.03 electron. In our tests an imbalance of under 0.2 electron followed the gradient poorly.", "At Sr, Ag1 and Ag2, a coarser mesh of k-points may change the gradient by up to a quarter, or by 0.04 × 10²¹ V/m² where it is small.", "Where the asymmetry is near 1, Vzz's sign and axis say little."]}, "run_times": {"this_property": ["r²SCAN single point with electric field gradients (8 atoms, 1,944 k-points): 15 s on 16 vCPUs (AMD EPYC).", "r²SCAN single point with electric field gradients (8 atoms, 968 k-points): 28 s on 4 vCPUs (AMD EPYC).", "r²SCAN single point (8 atoms, 432 k-points): 19 s on 4 vCPUs (AMD EPYC).", "Together these used 7.1 vCPU-minutes."]}}